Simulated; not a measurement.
{"formula": "Y4CSe", "space_group": "P2/m", "property": "electric field gradients and quadrupole couplings", "method": {"name": "r²SCAN", "program": "dft", "known_error": "These runs use the DFT code's usual PAW data, as the ground state did."}, "notes": ["The gradients are for atoms at rest. Vzz is the tensor's principal value of largest size. A site's number counts its element's sites in the structure's order.", "The gradients are those of the magnetic state, whose order, uneven filling of the orbitals or slight distortion can give a site a gradient or an asymmetry that the structure's symmetry forbids. Where it makes a site's atoms differ, the largest is given."], "caution": "Some of these results are doubtful; see the notes after them.", "structure": {"cell": {"a": 6.424, "b": 3.771, "c": 6.757, "beta": 106.87}, "sites": [["Y", "2m", 0.2446, 0, 0.7801], ["Y", "2n", 0.2314, 0.5, 0.2], ["C", "1a", 0, 0, 0], ["Se", "1f", 0, 0.5, 0.5]], "relaxed_in": "r²SCAN", "starting_structure": "a calculated one from the Alexandria database"}, "values": {"sites": {"Y1": {"Vzz_1e21_V_per_m2": -3.92, "asymmetry": 0.27}, "Y2": {"Vzz_1e21_V_per_m2": 4.28, "asymmetry": 0.01}, "C": {"Vzz_1e21_V_per_m2": -0.41, "asymmetry": 0.56, "Vzz_axis": "towards a neighbouring Y"}, "Se": {"Vzz_1e21_V_per_m2": -3.11, "asymmetry": 0.89}}}, "ground_state": {"method": "r²SCAN", "program": "dft", "energy_above_hull_meV_per_atom": 87, "magnetic_order": "antiferromagnetic"}, "notes_on_the_results": {"notes": ["By Löwdin's projections in the DFT code, C's p orbital along the axis of Vzz holds 1.17 electrons, and the two across it 1.16 each on average. These counts move charge from anions to cations, so they compare only between sites with like neighbours, and to about 0.03 electron. In our tests an imbalance of under 0.2 electron followed the gradient poorly.", "At Y1, Y2 and Se, a coarser mesh of k-points may change the gradient by up to a quarter, or by 0.04 × 10²¹ V/m² where it is small.", "Where the asymmetry is near 1, Vzz's sign and axis say little.", "The remaining notes are on the crystal's structure and ground state.", "Only some starts reach its moments, and DFT often gives such a metal moments that the real one lacks, so this one's may not be real."]}, "run_times": {"this_property": ["r²SCAN single point with electric field gradients (12 atoms, 576 k-points, spin-polarised): 2.2 min on 16 vCPUs (Intel Xeon).", "r²SCAN single point with electric field gradients on a coarser k-mesh as a check (12 atoms, 280 k-points, spin-polarised): 44 s on 16 vCPUs (Intel Xeon).", "r²SCAN single point, 2 runs (12 atoms, 280 k-points, spin-polarised): 67 s to 2.5 min each on 16 vCPUs (Intel Xeon).", "Together these used 1.7 vCPU-hours."]}}